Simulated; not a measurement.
{"formula": "RbCaTiF6", "space_group": "Imma", "property": "relaxed structure and formation energy", "method": {"name": "r²SCAN+U (U = 1.4 eV on Ti)", "program": "dft", "known_error": "On oxides and halides with a U in our tests, it missed measured formation enthalpies by 0.03 eV per atom and volumes by 1% on average. Its competing phases and elements may have used any of our builds. Put on one zero, their energies agreed within 0.13 meV per atom in nine of ten, but about one magnetic run in fifty ended in another state."}, "notes": ["The hull is built from a list of measured and predicted phases of these elements, in the same method. Most of those were relaxed by a learned potential and then loosely by DFT, which in a few left the potential's cell as it was.", "The energies of the metals with a U, and of O₂, F₂ and Cl₂, each have a shift that is fitted to measured formation enthalpies.", "In our tests on fluorides of Cr and Co, the method favoured the metal's higher valence by about 0.2 eV per metal atom, which bears on the energy above the hull.", "A label such as F1 counts that element's sites, in the structure's order.", "The formation energy is relative to bcc Rb, fcc Ca, Ti's fitted energy and F₂'s fitted energy.", "Our list of phases has no other structure of this formula, so none was compared.", "In our tests on five chlorides and bromides, the gap in r²SCAN with a U was up to 1.5 eV too narrow. We have tested no fluoride, whose gap may be several eV too narrow.", "r²SCAN+U can choose the wrong magnetic order, or give one to a crystal that really has none.", "A U can give moments to a compound with one d electron that really has none, as it does the metal SrVO₃, and VO₂, whose ions really pair."], "caution": "Some of these results are doubtful; see the notes after them.", "structure": {"cell": {"a": 7.429, "b": 7.596, "c": 10.23}, "sites": [["Rb", "4e", 0, 0.25, 0.6], ["Ca", "4a", 0, 0, 0], ["Ti", "4c", 0.25, 0.25, 0.25], ["F", "4e", 0, 0.25, 0.1747], ["F", "4e", 0, 0.25, 0.8907], ["F", "16j", 0.225, 0.0647, 0.3801]], "relaxed_in": "r²SCAN+U (U = 1.4 eV on Ti)", "before_relaxation": {"source": "a calculated one from the Alexandria database", "space_group": "Imma", "cell": {"a": 7.58, "b": 7.685, "c": 10.388}, "sites": [["Rb", "4e", 0, 0.25, 0.6043], ["Ca", "4a", 0, 0, 0], ["Ti", "4c", 0.25, 0.25, 0.25], ["F", "4e", 0, 0.25, 0.1818], ["F", "4e", 0, 0.25, 0.8925], ["F", "16j", 0.2291, 0.0653, 0.3795]]}}, "values": {"formation_energy_eV_per_atom": -3.725, "energy_above_hull_meV_per_atom": 55, "band_gap_eV": 2.08, "gap_is_direct": true, "least_direct_gap_eV": 2.08, "density_g_per_cm3": 3.31, "volume_Å3_per_atom": 16.04, "magnetic_order": "ferromagnetic", "kind_of_order_is_decided_in_this_method": false, "net_moment_μB_per_formula_unit": 1.0, "dimensions_of_bonding": 3, "is_polar": false, "nearest_neighbours_Å": {"Ti–F": 1.95, "Ca–F": 2.2, "Rb–F": 2.92}, "neighbours": {"Rb": "9 F (4 at 2.92, 1 at 2.97 and 4 at 3.14 Å) [2 more F at 3.72 Å]", "Ca": "8 F (2 at 2.20, 4 at 2.43 and 2 at 2.61 Å)", "Ti": "6 F (4 at 1.95 and 2 at 2.01 Å) [TiF₆ octahedron, angles 80 to 100°]", "F1": "2 Ti at 2.01 Å (135° apart) and 2 Ca at 2.61 Å", "F2": "2 Ca at 2.20 Å (119° apart) and 1 Rb at 2.97 Å", "F3": "1 Ti at 1.95 Å, 1 Ca at 2.43 Å and 2 Rb at 2.92 and 3.14 Å"}, "shortest_distances_of_other_pairs_Å": {"Ca–Ti": 3.69, "Ti–Ti": 3.71, "Ca–Ca": 3.8}, "lowest_mixture_of_other_formulas": [{"formula": "RbTiF4", "space_group": "P4/nmm", "share_of_atoms": 0.667, "formation_energy_eV_per_atom": -3.541, "structure_is_by_analogy": true}, {"formula": "CaF2", "space_group": "Fm-3m", "share_of_atoms": 0.333, "formation_energy_eV_per_atom": -4.259, "structure_is_from": "the Materials Project"}], "energy_above_that_mixture_meV_per_atom": 55}, "notes_on_the_results": {"notes": ["DFT reaches this structure both by itself and after a learned potential has taken the relaxation's first steps. No distortion of lower symmetry was looked for, except any that an order of spins or orbitals brings, so the crystal may be unstable against one.", "The lowest orders that were compared lie within 1 meV per magnetic atom of each other, so in this method the crystal would order only below about 10 K, if at all, unless other pairs of spins couple more strongly.", "Through its 8 F, Ca shares edges with 2 Ca and 4 Ti. Through its 6 F, Ti shares edges with 4 Ca, and corners with 2 Ti (Ti–F–Ti 135°). That count leaves out Rb.", "The magnetic order is undecided, since the lowest states are too close to rank with confidence.", "Occupations of the d shells' natural orbitals, out of 1 for each spin, with U = 1.4 eV on Ti: Ti, majority 0.98, 0.21, 0.17, 0.11, 0.09 and minority 0.19, 0.16, 0.10, 0.08, 0.07.", "The electrons with a U may settle in several states, and this is the lowest that a search found in this cell.", "The band gap is direct, at the zone-boundary point k = (0, 0, 1). Both edges of the gap belong to the majority spin. Here k is in the reciprocal axes of the conventional cell."]}, "run_times": {"relaxation_and_ground_state": ["The learned potential PET-MAD, first guess at the structure, which DFT may not use (18 atoms): 12 s on 4 vCPUs (AMD EPYC).", "r²SCAN+U single point, 12 runs: from 11 s (18 atoms, 3×3×3 k-mesh, light settings) to 67 s (36 atoms, 16 k-points, spin-polarised, light settings) on 4 vCPUs (Intel Xeon), summing to 6.0 min.", "r²SCAN+U single point, 7 runs (spin-polarised): from 6 s (36 atoms, 16 k-points, light settings) to 29 s (72 atoms, 8 k-points, light settings) on 16 vCPUs, summing to 2.0 min.", "r²SCAN+U search for the lowest filling of the orbitals, 3 runs (18 atoms, 2×2×2 k-mesh, spin-polarised, light settings): 19 s to 3.8 min each on 4 vCPUs (Intel Xeon), summing to 6.2 min.", "r²SCAN+U relaxation, 2 runs (18 atoms, spin-polarised): 6 s (3×3×3 k-mesh, 5 steps) and 19 s (45 k-points, 6 steps) on 16 vCPUs (AMD EPYC).", "r²SCAN+U single point with band energies, 2 runs (18 atoms, 128 k-points, spin-polarised): 22 s (bands at 11 k-points) and 42 s (bands at 54 k-points) on 16 vCPUs (Intel Xeon).", "Together these used 1.8 vCPU-hours."]}}